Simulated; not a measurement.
{"formula": "Au5As3", "space_group": "Amm2", "property": "Bader charges", "method": {"name": "r²SCAN, with Bader's analysis of the density", "program": "our DFT code", "known_error": "In our tests on over 100 crystals, our DFT code's and VASP's mean charges of an element differed by 0.01 e in the median, and by about 0.3 e at most, in perchlorates, where our DFT code's match a calculation with all the electrons."}, "notes": ["Sites are numbered by element in the order of the structure's list, and are given only where an element's atoms differ by 0.05 e or more.", "A Bader charge is not an oxidation state: in a salt it's usually smaller, and in an alloy it also counts how the atoms share the space.", "Our own script averages the atoms' charges, and gives any maximum of the density on a bond between two like atoms of a non-metal or metalloid to those atoms.", "Electrons between the atoms, as in an electride, count as an atom's unless the density has a maximum there.", "The values leave out spin–orbit coupling."], "structure": {"cell": {"a": 6.806, "b": 5.87, "c": 15.637}, "sites": [["Au", "2a", 0, 0, 0.0009], ["Au", "2a", 0, 0, 0.5], ["Au", "8f", 0.2078, 0.2494, 0.6342], ["Au", "8f", 0.2792, 0.2498, 0.3916], ["As", "4d", 0, 0.2089, 0.2831], ["As", "4e", 0.5, 0.2078, 0.0267], ["As", "4e", 0.5, 0.2084, 0.7408]], "relaxed_in": "r²SCAN", "starting_structure": "a calculated one from the Alexandria database"}, "values": {"mean_charges_e": {"Au": -0.1, "As": 0.17}, "charges_of_unlike_sites_e": {"Au1": -0.02, "Au2": -0.01, "Au3": -0.12, "Au4": -0.13}, "mean_basin_volumes_Å3": {"Au": 20.0, "As": 18.7}}, "ground_state": {"method": "r²SCAN", "program": "our DFT code", "energy_above_hull_meV_per_atom": 95, "magnetic_order": "none"}, "run_times": {"this_property": ["Our DFT code, r²SCAN single point with Bader charges (16 atoms, 320 k-points): 43 s on 16 vCPUs (Intel Xeon)."]}}